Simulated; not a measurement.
{"formula": "GdTiO3", "space_group": "Pnma", "property": "a calculation that gave no result", "of": {"calculation": "a search for hops in a learned potential", "settings": {"ion": "O", "by": "interstitial"}}, "method": {"name": "a search for hops in a learned potential, for the crystal as relaxed in r²SCAN+U (U = 1.4 eV on Ti)", "program": "UPET 0.3.1, and the DFT code"}, "notes": ["The remaining notes are on the crystal's structure and ground state.", "In our tests on oxides, the gap in r²SCAN with a U missed measured ones by 0.5 eV on average, and was about as often too wide as too narrow.", "r²SCAN+U can choose the wrong magnetic order, or give one to a crystal that really has none."], "caution": "The crystal's structure or ground state is in some doubt; see the notes after the results.", "structure": {"cell": {"a": 5.747, "b": 7.658, "c": 5.39}, "sites": [["Gd", "4c", 0.0733, 0.25, 0.4778], ["Ti", "4a", 0, 0, 0], ["O", "4c", 0.4643, 0.25, 0.6157], ["O", "8d", 0.1921, 0.5551, 0.6933]], "relaxed_in": "r²SCAN+U (U = 1.4 eV on Ti)", "starting_structure": "a calculated one from the Materials Project"}, "ground_state": {"method": "r²SCAN+U", "program": "dft", "energy_above_hull_meV_per_atom": 0, "magnetic_order": "ferrimagnetic"}, "notes_on_the_results": {"notes": ["No barrier is given for interstitial O in all three directions, since the search in the learned potential failed to reach the saddle of a hop that may decide the barrier. So DFT had no sound path to calculate. The search ran in the learned potential PET-OMat, in a supercell of 80 atoms that repeats every 10.8 Å, with the crystal's lattice held. The interstitial and its saddles were then relaxed again in a cell of 320 atoms (15.8 Å), whose energies are given. The potential has no notion of charge. The interstitial can rest in several forms. Form A is at (0.15, 0.25, 0.12), with 2 Ti at 1.98 Å and 2 Gd at 2.24 to 2.33 Å. Form B, which is 0.06 eV higher, is at (0.11, 0.01, 0.40), with 2 Ti at 2.01 Å and 2 Gd at 2.21 to 2.27 Å. Form C, which is 0.29 eV higher, is a pair of O atoms 2.30 Å apart that share one O1 site. Form D, which is 0.32 eV higher, is a pair of O atoms 2.18 Å apart that share one O1 site. Energies are counted from the interstitial's lowest form. The interstitial's lowest hops are one from form A to form D, in which 2 atoms move together, by 1.36 and 0.80 Å, with its saddle at 0.38 eV; one from form B to form B, in which 2 atoms move together, by 1.73 and 1.63 Å, at 0.43 eV; one from form A to form C, in which 2 atoms move together, by 1.50 and 0.97 Å, at 0.52 eV; one from form B to form B, in which 2 atoms move together, by 1.84 and 1.63 Å, at 0.55 eV; one from form C to form D, in which 3 atoms move, but not in step, by 1.03, 0.87 and 0.80 Å, at 0.73 eV. Of 16 candidate hops, 13 were followed to a saddle, and 6 of those proved to be several hops in a row. As the potential relaxes them, without DFT, the hops that it followed to a saddle cross the crystal in all three directions at 0.84 eV, which is at best an upper limit. That figure doesn't count as a value. Halfway along, and roughly relaxed by the potential in the smaller cell, one hop whose saddle wasn't reached lies at 0.50 eV. The search broke down there, so that is no result. Its band had its highest image at 21.49 eV when given up, which is no result either. Every barrier, place, length and energy here, but the perfect crystal's, comes from structures that the learned potential relaxed and DFT didn't. Fixed settings of the search for hops, unless a run says otherwise: BFGS relaxes the defect's forms to 0.015 eV/Å or for 150 steps, whichever comes first. Each hop is first relaxed halfway along, in up to 5 of the roomiest ways past the atoms in between. Only hops that may bear on a barrier, and a few more, get a band, by one of those ways. Another way gets one only if its middle lies below that band's top, so a lower way can be missed. A band starts with 5 to 9 images between its ends, and has springs of 1 eV/Å² and the improved tangent. FIRE moves it to 0.3 eV/Å or for 25 steps, and then, with its top image climbing and looser limits for the others, to 0.04 eV/Å or for 80 steps. A band that passes a resting place is split there. A top image that hasn't settled is then moved on its own, by BFGS. A hop is given up if its ends relax to other places, if over 0.12 eV/Å is left on its top image, or if an atom jumps over 2.2 Å between images. In a larger cell BFGS relaxes each form and saddle to 0.01 eV/Å or for 110 steps, with a saddle kept from moving along its band. Any band still running 120 minutes into the search is stopped, and so is any relaxation at 180 minutes. In the supercell the potential has 0.47 eV for the saddle that limits its own easiest path, and on the same structures, with no atom moved, a second potential, MACE-MPA-0, has 0.37 eV.", "The remaining notes are on the crystal's structure and ground state.", "The lowest calculated mixture of competing phases rests on the fitted energy of Ti, with which that metal's compounds are usually off by 0.1 eV for each of its atoms, and seldom by over 0.3. Alloys and other metal-rich compounds of Ti are left out in r²SCAN+U, and one of them might lower the mixture."]}, "run_times": {"this_calculation": ["The learned potential PET-OMat, relaxations and nudged elastic bands for an interstitial's hops, then single points of the smaller cell in MACE-MPA-0 (81 atoms, at least 13 paths, minima and saddles relaxed again with 321 atoms): 16 min on 16 vCPUs (Intel Xeon)."]}}